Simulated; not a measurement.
{"formula": "Os", "space_group": "P6_3/mmc", "property": "the elastic constants, and the bulk, shear and Young's moduli", "method": {"name": "small strains, starting from the crystal as relaxed in OFR2", "program": "VASP 6.6.1", "run_in": "OFR2", "as_run": ["VASP strained the relaxed crystal, in OFR2."], "in_general": "The cell is strained slightly along each independent direction, its atoms are relaxed, and the elastic constants are read from the stresses, in the ground state's own method and magnetic order. The moduli are Hill's means for a dense polycrystal at 0 K. They say how a perfect crystal gives at first, and nothing of when it yields or breaks. Our DFT code, VASP or ABINIT gives the forces and stresses, and our own scripts fit the constants to them. Outside our DFT code they also relax the atoms, and they correct VASP's stress for its cutoff."}, "notes": ["VASP strained the relaxed crystal, in OFR2."], "values": {"bulk_modulus_in_GPa": 433, "shear_modulus_in_GPa": 275, "Young's_modulus_in_GPa": 682}, "structure": {"cell": {"a": 2.73, "c": 4.31}, "sites": [["Os", "2c", "1/3", "2/3", 0.25]], "relaxed_in": "OFR2", "starting_structure": "a measured one from the Crystallography Open Database"}, "notes_on_the_results": {"notes": ["Elastic constants in GPa (atoms relaxed under strains of about 2%, x along a and y in the plane of a and b): C₁₁ = 784, C₁₂ = 244, C₁₃ = 241, C₃₃ = 880, C₄₄ = 267.", "A polycrystal, by Hill's mean: bulk modulus 433 GPa, shear modulus 275 GPa, Young's modulus 682 GPa, Poisson's ratio 0.24."]}, "run_times": {"this_calculation": ["The learned potential PET-OMat, finite-difference Hessian to precondition DFT's relaxation, 4 runs (2 atoms): 1 to 10 s each on 4 vCPUs (AMD EPYC), summing to 21 s.", "VASP, OFR2 relaxation in a fixed cell for the elastic constants, 2 runs (2 atoms, 17,100 k-points, 1 step): 97 s to 2.7 min each on 16 vCPUs (AMD EPYC).", "VASP, OFR2 relaxation in a fixed cell for the elastic constants, 2 runs (2 atoms, 17,100 k-points, 2 steps): 7.0 to 7.5 min each on 32 vCPUs (AMD EPYC).", "Together these used 8.9 vCPU-hours."]}}